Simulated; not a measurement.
{"formula": "TiOCl", "space_group": "Pmmn", "property": "relaxed structure and ground state", "method": {"name": "RPBE", "program": "dft", "in_general": "The crystal is relaxed with density functional theory in a plane-wave PAW code, using RPBE, a GGA functional, with spin. DFT starts from a learned potential's guess (PET-MAD or PET-OMat) where that lies near the starting structure, and from the starting structure too where the guess goes far. A few collinear magnetic orders are tried wherever a moment survives, and the relaxation keeps the starting symmetry unless such an order lowers it. All this is at 0 K, for perfectly ordered crystals, without zero-point energy, spin–orbit coupling, a Hubbard U or long-range dispersion forces.", "caveats": ["The ground state's runs didn't search the filling of the open d or f shell, so a state of lower energy, perhaps with a gap, may have been missed."]}, "caution": "Some of these results are doubtful; see the notes after them.", "values": {"volume_Å3_per_atom": 20.55, "density_g_per_cm3": 2.68, "formation_energy_eV_per_atom": -2.198, "band_gap_eV": 0.0, "magnetic_order": "antiferromagnetic", "net_spin_moment_μB_per_formula_unit": 0.0, "largest_atomic_spin_moment_μB": 0.35}, "structure": {"origin_choice": 2, "cell": {"a": 3.302, "b": 4.064, "c": 9.186}, "sites": [["Ti", "2a", 0.25, 0.25, 0.078], ["O", "2b", 0.25, 0.75, 0.0623], ["Cl", "2b", 0.25, 0.75, 0.7252]], "relaxed_in": "RPBE", "starting_structure": "a measured one from the Crystallography Open Database", "before_relaxation": {"space_group": "Pmmn", "origin_choice": 2, "cell": {"a": 3.361, "b": 3.786, "c": 8.045}, "sites": [["Ti", "2a", 0.25, 0.25, 0.1193], ["O", "2b", 0.25, 0.75, 0.0554], ["Cl", "2b", 0.25, 0.75, 0.668]]}}, "measured": ["Measured at an unlisted temperature: a = 3.361 Å, b = 3.786 Å and c = 8.045 Å (Zhurnal Neorganicheskoi Khimii 35, 1945, 1990; COD 1534961). The relaxed volume is 20.4% larger. In the measured cell, the relaxed fractional coordinates put the farthest atom 0.46 Å from its measured place. One Ti atom's 2 nearest Cl in the measured crystal lie at a mean of 2.40 Å, and in the relaxed one the same atoms lie at a mean of 2.45 Å. Either the calculation or the measurement may be at fault, since published coordinates are often much less sure than the cell."], "notes_on_the_results": {"notes": ["Relaxed TiOCl: space group Pmmn, 6 atoms in the primitive cell, 20.55 Å³ per atom, 2.68 g/cm³", "Neighbours: Ti has 4 O (2 at 2.04 and 2 at 2.09 Å) and 2 Cl at 2.45 Å [TiO₄Cl₂ octahedron, angles 85 to 104°]. O has 4 Ti (2 at 2.04 and 2 at 2.09 Å). Cl has 2 Ti at 2.45 Å (85° apart). The shortest Ti–Ti distance is 2.98 Å.", "The strongest bonds, judged by their lengths, form layers, and the shortest contact between those is Cl–Cl at 4.90 Å.", "DFT ends in this structure from a learned potential's guess. From the starting structure it ends in a similar one, which isn't clearly lower.", "Formation energy: −2.198 eV per atom, from hcp Ti (space group P6_3/mmc), O₂ molecules and Cl₂ molecules.", "Magnetism: undecided, since the lowest states are too close to rank with confidence. The results here are for one of them, which is antiferromagnetic, with no net moment. Spins are opposed in half of the Ti–Ti pairs at 2.98 Å and in none at 3.30 Å. The spins form alternating (012) layers, 3.0 Å apart. The pairs that O bridges at over 140° are Ti–O–Ti at 4.06 Å (172°), all opposed. The moments within atomic spheres, whose radii are about 0.4 of each atom's shortest bond and so grow with it, are Ti ±0.35 μB.", "This is the lowest state found from nine collinear starts. On the structure relaxed from parallel spins, rougher runs with fewer k-points give the states these energies in meV per Ti, by the share of Ti–Ti pairs that are opposed: parallel (0.2 μB on Ti), −7.1; none at 2.96 Å, none at 3.30 Å, none at 4.07 Å and all at 8.18 Å (0.2 μB on Ti), −2.8; this order (half at 2.96 Å, none at 3.30 Å, all at 4.07 Å and half at 8.18 Å), −2.2; half at 2.96 Å, all at 3.30 Å, all at 4.07 Å and half at 8.18 Å (0.2 μB on Ti), −1.5; no moments, 0. With each relaxed and with the full k-points, this state lies 2.9 meV per Ti below parallel spins.", "This order strains the crystal by up to 0.2% and shifts atoms by up to 0.02 Å, which is averaged out in the structure above.", "Band gap (RPBE): none, so it is a metal. The density of states at the Fermi level, averaged over about 0.1 eV, is 0.52 per eV per atom."], "on_the_method": {"caveats": ["Its layers, chains or molecules are all but unbound in this functional, so its volume probably depends on where the relaxation stopped."]}}, "run_times": {"this_calculation": ["RPBE single point, 33 runs: from 4 s (6 atoms, 192 k-points, light settings) to 18 s (12 atoms, 96 k-points, spin-polarised, light settings) on 4 vCPUs, summing to 4.8 min.", "RPBE single point, 3 runs (24 atoms, spin-polarised, light settings): from 5 s (40 k-points) to 18 s (54 k-points) on 16 vCPUs, summing to 34 s.", "RPBE relaxation, 4 runs (6 atoms): from 13 s (120 k-points, spin-polarised, 2 steps) to 34 s (378 k-points, 10 steps) on 4 vCPUs (Intel Xeon), summing to 1.8 min.", "RPBE relaxation, 16 runs: from 9 s (6 atoms, 294 k-points, spin-polarised, 7 steps) to 61 s (24 atoms, 80 k-points, spin-polarised, 19 steps) on 16 vCPUs, summing to 6.0 min.", "RPBE single point with band energies (12 atoms, 352 k-points, bands at 255 k-points, spin-polarised): 34 s on 16 vCPUs (Intel Xeon).", "Together these used 2.3 vCPU-hours."]}}